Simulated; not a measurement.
{"property": "core-level binding energies and their shifts (XPS)", "surface": "Mo(110), with half a layer of O in threefold hollows (2×1)", "species": "Hf(NEtMe)4 (tetrakis(ethylmethylamido)hafnium), adsorbed whole. Its Hf is bonded to 2 O of the surface; 2 of its N are each bonded to 1 Mo of the surface.", "structure_from": "r²SCAN+rVV10 in our DFT code relaxed it, after a search with a learned potential. It's a structure in which the adsorbate stays whole, but probably not the lowest.", "series": ["Core levels after adsorption of compounds of Hf on Mo(110), with half a layer of O in threefold hollows (2×1), changing the ligands", "Core levels after adsorption of Hf(NEtMe)4 on metals with adsorbed O, changing the metal, with its usual cover of O", "Core levels after adsorption of Hf(NEtMe)4 on the metals, nitrides and oxides that meet in selective deposition, changing the surface"], "slab": "The slab was cut from the bulk crystal, with 4 atomic layers. The lowest 2 are held at the bulk's places. Its pattern was then repeated in a wider cell. Here its cell has 104 Mo, 13 O, Hf, 12 C, 4 N and 32 H in all, on 1.82 nm², which makes 0.55 of the added species per nm². The pattern of O is borrowed from W(110).", "definition": "A binding energy is the energy that takes one electron out of that atom's core shell, with the other electrons relaxed and the nuclei held, as in the main line of an X-ray photoelectron spectrum (XPS). It counts from the Fermi level. For a shift from a gas, the clean face's work function is added. A shift is this line less the other, so that a positive one is a higher binding energy. Its initial-state part is the change in the depth of the shell's Kohn–Sham level without a hole, and its final-state part is the rest, which is negative where the hole is better screened. Satellites, multiplets and vibrations are left out.", "method": "Plane-wave PAW DFT in VASP 6.6.1, in r²SCAN, RPBE and PBEsol, all on that one structure, with a cutoff of 450 eV, real-space projectors, Gaussian smearing of 0.15 eV, a shifted 3×3 mesh, and the Coulomb kernel cut off across the vacuum. The PAW files are Mo_sv, O, Hf_sv_GW, C, N_GW and H. Each energy is the difference of two self-consistent total energies, with and without the hole (ΔSCF). The hole is spherical and has no spin, and the rest of the core is frozen. The runs have no spin. The electron goes to the Fermi level. Our own classical correction, for a charge and its mirror image with the calculated dipole, takes out the repulsion of the hole's periodic images. Charges are Bader's, from critic2, and count the hole's own. They're only a rough guide to a shift, since a hole makes its atom's basin swell, and the border between two atoms of one element moves easily. So a species' gain of Bader electrons overstates what the hole draws from the slab, most of all where its atom is bonded to the surface. A bond here is a distance within about 0.4 Å of the sum of two covalent radii.", "scale": "The calculation gives only differences, so each functional is made to match one measured line of each element, which no shift depends on: Hf 4f7/2 at 14.2 eV from the Fermi level in hafnium (as given by the X-Ray Data Booklet); N 1s at 405.52 eV in NH3 gas (as given by Jana and Herbert, 2023); C 1s at 290.84 eV in CH4 gas (as given by Wang and Chong, 2025); Mo 3d5/2 at 227.9 eV from the Fermi level in molybdenum (as given by the X-Ray Data Booklet); O 1s at 539.9 eV in H2O gas (as given by Ozaki et al., 2016).", "known_errors": "Our lab check was on faces of metals, clean and with atoms or small molecules. r²SCAN missed 19 measured shifts of the substrate's own top atoms by 0.07 eV on average, or 20% of their mean size (RPBE by 0.06 eV and PBEsol by 0.06 eV), and by 0.1 at most, and had the right sign in 15 of the 15 of 0.2 eV or more. It missed 34 binding energies by 0.20 eV on average, or 0.05% (RPBE by 0.26 eV and PBEsol by 0.27 eV), and by 0.7 at most. In a change of those from one species or surface to another it missed by 0.29 eV, or 23% of the changes' mean size. That met our own marks. It had no case like this one, with such a species on this sort of substrate, so these values' errors may be larger. A transition metal's own line in a compound is less sure: r²SCAN missed 6 measured shifts of Ti, Cr, Fe and Co between gases by 0.45 eV on average, or 18% (HSE06 by 0.30 eV). The scale of Hf is set in a metallic crystal, and carries over to other materials less well. On such scales r²SCAN's binding energies of gases were off from measurements by -0.1 to +0.1 eV for Sn, -1.2 to -0.3 eV for Ti, -1.1 to -0.3 eV for Cr, +0.3 to +0.4 eV for Fe and +0.2 to +0.9 eV for Co (at most 0.3%), and no other element was tested. A distance between such a line and another element's has that error too, and shifts between like compounds should be surer. On the molecules by which we chose the PAW files, r²SCAN's shifts differed on average from those of all-electron PySCF, whose whole core relaxes, by 0.04 eV for Hf (2%; 3 molecules; 0.25 eV in the final-state part alone), 0.04 eV for N (1%; 8 molecules; 0.02 eV in the final-state part alone), 0.05 eV for C (1%; 10 molecules; 0.03 eV in the final-state part alone), 0.17 eV for Mo (3%; 4 molecules; 0.04 eV in the final-state part alone) and 0.03 eV for O (2%; 8 molecules; 0.05 eV in the final-state part alone). In tests on Al, Cu or Ru, a line moved by 0.02 eV on average and 0.07 at most with the holes twice as far apart, at the same coverage (6 holes, in PBEsol); by 0.01 eV on average and 0.02 at most with a finer k-mesh (6 holes, in PBEsol); by 0.04 eV on average and 0.14 at most with a cutoff of 600 eV and exact projectors (6 holes, in r²SCAN). At the top of a tall species the holes' distance moved one by 0.11 eV. No thicker slab of a metal was tested. No shift of a surface species from a free molecule was checked against measurements, and such a one also has the error of the face's vacuum level. The lines are for this coverage, and include the field of the species in the other cells. In three PBEsol tests outside metals, a quarter of the coverage moved a line by 0.14 to 0.37 eV, or 14 to 27% of the species' change to the vacuum level. A line also depends on its structure: bonds 0.02 Å shorter moved one molecule's Hf 4f by 0.22 eV.", "substrate": {"about": "Its own lines are of a hole in a supercell of 64 atoms of the bulk crystal, at the slab's calculated lattice. The scales' crystals have lattices of their own, so even a pure metal's line can differ a little from the one that sets its scale.", "binding_energy_eV": {"Mo 3d5/2": {"r²SCAN": 227.9, "RPBE": 227.9, "PBEsol": 227.9}}, "clean_face's_work_function_eV": {"r²SCAN": 5.09, "RPBE": 4.9, "PBEsol": 5.16}, "work_function_with_the_species_in_r²SCAN_eV": 4.06}, "lines": [{"line": "Hf 4f7/2", "atom": "Hf1", "which_is": "Hf in Hf(NEtMe)4, bonded to 4 N, and to 2 O of the surface", "atoms_like_it_with_itself": 1, "bond_lengths_ang": {"N": [2.06, 2.08, 2.26, 2.32], "surface O": [2.22, 2.29]}, "height_over_the_clean_face's_outermost_heavy_atom_ang": 1.9, "binding_energy_eV": {"r²SCAN": 15.66, "RPBE": 15.52, "PBEsol": 15.35}, "shifts": [{"from": "free Hf(NEtMe)4's Hf bonded to 4 N", "eV": {"r²SCAN": 0.62, "RPBE": 0.48, "PBEsol": 0.64}, "initial-state_part_in_r²SCAN_eV": 2.31, "final-state_part_in_r²SCAN_eV": -1.69}], "in_r²SCAN": {"bader_charge_without_and_with_the_hole_e": [2.44, 2.4], "species'_gain_of_bader_electrons_with_the_hole": 0.69, "correction_for_the_hole's_images_already_included_eV": -0.03}}, {"line": "N 1s", "atom": "N2", "which_is": "N in Hf(NEtMe)4, bonded to 2 C and Hf, and to Mo of the surface", "atoms_like_it_with_itself": 2, "bond_lengths_ang": {"C": [1.47, 1.49], "Hf": [2.32], "surface Mo": [2.42]}, "height_over_the_clean_face's_outermost_heavy_atom_ang": 1.3, "binding_energy_eV": {"r²SCAN": 397.64, "RPBE": 397.7, "PBEsol": 397.86}, "shifts": [{"from": "free Hf(NEtMe)4's N bonded to 2 C and Hf", "eV": {"r²SCAN": -0.01, "RPBE": -0.08, "PBEsol": 0.08}, "initial-state_part_in_r²SCAN_eV": 2.27, "final-state_part_in_r²SCAN_eV": -2.28}], "in_r²SCAN": {"bader_charge_without_and_with_the_hole_e": [-1.2, -1.18], "species'_gain_of_bader_electrons_with_the_hole": 0.51, "correction_for_the_hole's_images_already_included_eV": -0.02}}, {"line": "C 1s", "atom": "C3", "which_is": "C in Hf(NEtMe)4, bonded to 3 H and N", "atoms_like_it_with_itself": 4, "bond_lengths_ang": {"H": [1.09, 1.09, 1.1], "N": [1.47]}, "height_over_the_clean_face's_outermost_heavy_atom_ang": 1.9, "binding_energy_eV": {"r²SCAN": 284.96, "RPBE": 284.97, "PBEsol": 284.92}, "shifts": [{"from": "free Hf(NEtMe)4's C bonded to 3 H and N (the mean of 4 such atoms, at 290.79 eV in r²SCAN, which lie from 290.73 to 290.92)", "eV": {"r²SCAN": -0.73, "RPBE": -0.83, "PBEsol": -0.69}, "initial-state_part_in_r²SCAN_eV": 1.21, "final-state_part_in_r²SCAN_eV": -1.94}], "in_r²SCAN": {"bader_charge_without_and_with_the_hole_e": [0.27, -0.82], "species'_gain_of_bader_electrons_with_the_hole": 0.42, "range_of_the_like_atoms'_initial-state_shifts_from_this_one_eV": [-0.3, 0.1], "correction_for_the_hole's_images_already_included_eV": -0.03}}, {"line": "N 1s", "atom": "N4", "which_is": "N in Hf(NEtMe)4, bonded to 2 C and Hf", "atoms_like_it_with_itself": 2, "bond_lengths_ang": {"C": [1.45, 1.47], "Hf": [2.08]}, "height_over_the_clean_face's_outermost_heavy_atom_ang": 2.8, "binding_energy_eV": {"r²SCAN": 397.32, "RPBE": 397.36, "PBEsol": 397.49}, "shifts": [{"from": "free Hf(NEtMe)4's N bonded to 2 C and Hf", "eV": {"r²SCAN": -0.35, "RPBE": -0.44, "PBEsol": -0.3}, "initial-state_part_in_r²SCAN_eV": 1.22, "final-state_part_in_r²SCAN_eV": -1.57}], "in_r²SCAN": {"bader_charge_without_and_with_the_hole_e": [-1.27, -1.19], "species'_gain_of_bader_electrons_with_the_hole": 0.44, "range_of_the_like_atoms'_initial-state_shifts_from_this_one_eV": [0.0, 0.19], "correction_for_the_hole's_images_already_included_eV": -0.08}}, {"line": "C 1s", "atom": "C5", "which_is": "C in Hf(NEtMe)4, bonded to 2 H, N and C", "atoms_like_it_with_itself": 4, "bond_lengths_ang": {"H": [1.09, 1.09], "N": [1.49], "C": [1.53]}, "height_over_the_clean_face's_outermost_heavy_atom_ang": 2.0, "binding_energy_eV": {"r²SCAN": 284.84, "RPBE": 284.87, "PBEsol": 284.85}, "shifts": [{"from": "free Hf(NEtMe)4's C bonded to 2 H, N and C", "eV": {"r²SCAN": -0.88, "RPBE": -0.97, "PBEsol": -0.83}, "initial-state_part_in_r²SCAN_eV": 1.0, "final-state_part_in_r²SCAN_eV": -1.88}], "in_r²SCAN": {"bader_charge_without_and_with_the_hole_e": [0.37, -0.77], "species'_gain_of_bader_electrons_with_the_hole": 0.41, "range_of_the_like_atoms'_initial-state_shifts_from_this_one_eV": [-0.03, 0.31], "correction_for_the_hole's_images_already_included_eV": -0.04}}, {"line": "C 1s", "atom": "C6", "which_is": "C in Hf(NEtMe)4, bonded to 3 H and C", "atoms_like_it_with_itself": 3, "bond_lengths_ang": {"H": [1.09, 1.09, 1.09], "C": [1.53]}, "height_over_the_clean_face's_outermost_heavy_atom_ang": 3.5, "binding_energy_eV": {"r²SCAN": 284.58, "RPBE": 284.65, "PBEsol": 284.59}, "shifts": [{"from": "free Hf(NEtMe)4's C bonded to 3 H and C", "eV": {"r²SCAN": -0.43, "RPBE": -0.51, "PBEsol": -0.36}, "initial-state_part_in_r²SCAN_eV": 1.07, "final-state_part_in_r²SCAN_eV": -1.5}], "in_r²SCAN": {"bader_charge_without_and_with_the_hole_e": [0.01, -1.1], "species'_gain_of_bader_electrons_with_the_hole": 0.41, "range_of_the_like_atoms'_initial-state_shifts_from_this_one_eV": [-0.03, 0.15], "correction_for_the_hole's_images_already_included_eV": -0.12}}, {"line": "C 1s", "atom": "C7", "which_is": "C in Hf(NEtMe)4, bonded to 3 H and C", "atoms_like_it_with_itself": 1, "bond_lengths_ang": {"H": [1.09, 1.09, 1.11], "C": [1.51]}, "height_over_the_clean_face's_outermost_heavy_atom_ang": 1.9, "binding_energy_eV": {"r²SCAN": 284.19, "RPBE": 284.2, "PBEsol": 284.15}, "shifts": [{"from": "free Hf(NEtMe)4's C bonded to 3 H and C", "eV": {"r²SCAN": -0.82, "RPBE": -0.95, "PBEsol": -0.79}, "initial-state_part_in_r²SCAN_eV": 1.57, "final-state_part_in_r²SCAN_eV": -2.39}], "in_r²SCAN": {"bader_charge_without_and_with_the_hole_e": [0.0, -1.14], "species'_gain_of_bader_electrons_with_the_hole": 0.44, "correction_for_the_hole's_images_already_included_eV": -0.02}}, {"line": "Mo 3d5/2", "atom": "Mo8", "which_is": "surface Mo bonded to O and 10 Mo, and to N of the species", "atoms_like_it_with_itself": 1, "bond_lengths_ang": {"O": [2.07], "Mo": "2.58 to 3.36", "species N": [2.44]}, "height_over_the_clean_face's_outermost_heavy_atom_ang": -0.9, "binding_energy_eV": {"r²SCAN": 228.2, "RPBE": 228.14, "PBEsol": 228.14}, "shifts": [{"from": "the substrate's own line", "eV": {"r²SCAN": 0.3, "RPBE": 0.24, "PBEsol": 0.25}, "initial-state_part_in_r²SCAN_eV": 0.46, "final-state_part_in_r²SCAN_eV": -0.16}], "in_r²SCAN": {"bader_charge_without_and_with_the_hole_e": [0.56, 0.12], "correction_for_the_hole's_images_already_included_eV": 0.0}}, {"line": "O 1s", "atom": "O9", "which_is": "surface O bonded to 3 Mo, and to Hf of the species", "atoms_like_it_with_itself": 2, "bond_lengths_ang": {"Mo": [2.06, 2.07, 2.12], "species Hf": [2.22]}, "height_over_the_clean_face's_outermost_heavy_atom_ang": 0.1, "binding_energy_eV": {"r²SCAN": 530.54, "RPBE": 530.59, "PBEsol": 530.83}, "in_r²SCAN": {"bader_charge_without_and_with_the_hole_e": [-1.19, -0.8], "correction_for_the_hole's_images_already_included_eV": 0.0}}, {"line": "Mo 3d5/2", "atom": "Mo10", "which_is": "surface Mo bonded to 2 O and 10 Mo, and to N of the species", "atoms_like_it_with_itself": 1, "bond_lengths_ang": {"O": [2.08, 2.12], "Mo": "2.53 to 3.32", "species N": [2.42]}, "height_over_the_clean_face's_outermost_heavy_atom_ang": -1.0, "binding_energy_eV": {"r²SCAN": 228.33, "RPBE": 228.28, "PBEsol": 228.28}, "shifts": [{"from": "the substrate's own line", "eV": {"r²SCAN": 0.43, "RPBE": 0.39, "PBEsol": 0.39}, "initial-state_part_in_r²SCAN_eV": 0.49, "final-state_part_in_r²SCAN_eV": -0.06}], "in_r²SCAN": {"bader_charge_without_and_with_the_hole_e": [0.71, 0.24], "correction_for_the_hole's_images_already_included_eV": 0.0}}], "agreement_of_the_functionals": {"shifts_whose_sign_they_agree_on": 8, "shifts_whose_sign_they_disagree_on": 0, "other_shifts_within_0.1_eV_of_zero_in_one_or_more": 1, "their_mean_span": "0.13 eV, or 25% of the shifts' mean size"}, "clean_face's_top_atoms'_binding_energies_in_r²SCAN_eV": ["O bonded to 3 Mo, 0.0 Å deep: 530.12", "Mo bonded to 2 O and 10 Mo, 1.1 Å deep: 228.29", "Mo bonded to O and 10 Mo, 1.2 Å deep: 228.05", "Mo bonded to 14 Mo, 3.4 Å deep: 228.01"], "structure": {"about": "In Å, with z along the outward normal. The atoms with lines are numbered, and the rest of the species and the slab's nearest atoms follow.", "cell_ang": [[13.704, 0.0, 0.0], [-5.41, 13.261, 0.0], [0.0, 0.0, 25.0]], "atoms": ["Hf1 0.00 0.00 0.00", "N2 -0.76 -2.11 -0.60", "C3 -1.68 2.72 -0.03", "N4 1.89 0.19 0.85", "C5 0.69 3.04 0.03", "C6 0.70 3.22 1.55", "C7 -3.22 -1.59 -0.07", "Mo8 -0.89 1.88 -2.86", "O9 -1.30 0.16 -1.79", "Mo10 -0.40 -1.41 -2.89", "C 3.05 -0.87 2.80", "C 2.20 0.28 2.28", "C 3.13 0.43 0.13", "H 4.04 -0.88 2.35", "H 3.18 -0.78 3.88", "H 2.58 -1.83 2.59", "H 2.73 1.22 2.47", "H 1.27 0.34 2.84", "H 3.81 -0.44 0.12", "H 2.94 0.68 -0.93", "H 3.67 1.29 0.54", "C -2.00 1.30 3.55", "C -2.19 0.40 2.33", "N -0.96 -0.19 1.82", "C -0.50 -1.22 2.74", "H -1.33 2.13 3.33", "H -1.58 0.75 4.40", "H -2.96 1.71 3.87", "H -2.90 -0.40 2.59", "H -2.68 0.98 1.55", "H -0.20 -0.81 3.71", "H 0.38 -1.74 2.34", "H -1.28 -1.97 2.93", "N -0.39 2.17 -0.49", "H 0.57 2.28 2.07", "H -0.07 3.92 1.88", "H 1.67 3.64 1.84", "H 0.61 4.04 -0.40", "H 1.64 2.62 -0.29", "H -2.52 2.12 -0.38", "H -1.81 3.76 -0.38", "H -1.72 2.76 1.06", "C -2.03 -2.52 0.05", "C 0.22 -3.13 -0.18", "H -3.60 -1.55 -1.11", "H -3.00 -0.56 0.21", "H -4.04 -1.96 0.54", "H -2.33 -3.52 -0.30", "H -1.82 -2.64 1.11", "H 1.23 -2.87 -0.51", "H -0.04 -4.13 -0.54", "H 0.25 -3.22 0.91", "Mo -2.86 -0.25 -3.07", "O 1.22 -0.74 -1.78", "O -0.14 5.35 -1.94", "O -2.31 -4.97 -1.92", "O -3.79 1.19 -1.94", "Mo -4.52 -2.28 -3.12", "O 0.20 -5.98 -1.94", "O 2.42 4.30 -1.97", "O 3.81 -1.87 -1.92", "Mo -2.02 -3.34 -3.11", "Mo 0.74 3.87 -3.07", "Mo 1.61 0.78 -3.16", "Mo 4.13 -0.23 -3.11", "Mo 0.56 -4.35 -3.12", "Mo -3.41 2.82 -3.12", "Mo 2.15 -2.27 -3.04", "O -4.84 -3.90 -1.93", "Mo 0.06 -2.82 -5.29", "Mo -1.38 3.31 -5.29", "Mo -0.67 0.25 -5.25", "Mo -1.79 4.86 -3.05", "Mo 3.25 2.80 -3.07", "O -2.67 6.32 -1.93", "Mo 1.11 2.29 -5.29"]}, "run_times": ["the ground state of a slab in VASP, in PBEsol and then RPBE and then r²SCAN (166 atoms): 6,446 s on 32 vCPUs (AMD EPYC).", "a core hole of a slab in VASP, in PBEsol and then RPBE and then r²SCAN, 10 runs (166 atoms): 6,132 to 15,556 s each on 32 vCPUs (AMD EPYC, Intel Xeon)."]}